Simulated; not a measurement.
{"formula": "YbAu3Ga7", "space_group": "R-3c", "property": "electric field gradients and quadrupole couplings", "method": {"name": "r²SCAN", "program": "dft", "known_error": "These runs use's own PAW data, which differ from the ground state's."}, "notes": ["The gradients are for atoms at rest. Vzz is the tensor's principal value of largest size. A coupling is the size of eQVzz/h, for the isotope's tabulated quadrupole moment Q (Stone, IAEA, INDC(NDS)-0833, 2021). A site's number counts its element's sites in the structure's order.", "Spin–orbit coupling is left out, which can move the gradients at and beside Yb and Au. In our tests it moved some heavy elements' by next to nothing, and Bi's in Bi₂Se₃ by over half.", "The remaining notes are on the crystal's structure and ground state.", "r²SCAN binds trivalent Yb too weakly, by about 0.6 eV for each Yb atom beyond its usual error, and divalent YbCl₂ by 0.4, in our tests against measurement. It also puts Yb's filled 4f levels too high, which narrows the gap of a compound of divalent Yb or closes it."], "caution": "Some of these results are doubtful; see the notes after them.", "values": {"sites": {"Yb": {"Vzz_1e21_V_per_m2": null}, "Au": {"Vzz_1e21_V_per_m2": -7.82, "asymmetry": 0.19, "Vzz_axis": "at 24° to its shortest bond (to Ga)", "isotope": "197Au", "quadrupole_coupling_size_MHz": 103, "highest_NQR_line_MHz": 52.0}, "Ga1": {"Vzz_1e21_V_per_m2": 1.68, "asymmetry": 0.0, "isotope": "69Ga", "quadrupole_coupling_size_MHz": 6.95, "highest_NQR_line_MHz": 3.48}, "Ga2": {"Vzz_1e21_V_per_m2": 5.9, "asymmetry": 0.73, "isotope": "69Ga", "quadrupole_coupling_size_MHz": 24.4, "highest_NQR_line_MHz": 13.2}}}, "structure": {"cell": {"a": 8.179, "c": 20.815}, "sites": [["Yb", "6b", 0, 0, 0], ["Au", "18e", 0.3175, 0, 0.25], ["Ga", "6a", 0, 0, 0.25], ["Ga", "36f", 0.0123, 0.2048, 0.1345]], "relaxed_in": "r²SCAN", "starting_structure": "a measured one from the Crystallography Open Database"}, "ground_state": {"method": "r²SCAN", "program": "dft", "energy_above_hull_meV_per_atom": 8, "magnetic_order": "none"}, "notes_on_the_results": {"notes": ["In 10²¹ V/m², Vzz comes out as +0.3 (asymmetry 0.00) at Yb. That isn't given as a value, since the f shell may be partly filled, and this calculation can't be relied on for which of its orbitals are filled.", "By Löwdin's projections in the DFT code, Au's d orbitals hold 9.49 electrons, and dxy + dx²−y² − (dxz + dyz)/2 − dz² is +0.02, with z along the axis of Vzz. These counts move charge from anions to cations, so they compare only between sites with like neighbours, and to about 0.03 electron. A positive imbalance makes Vzz more positive, but uneven p orbitals, which aren't counted, often outweigh it.", "The gradient at Au is less sure than the known error says. Those of linear gold(I) were 11 to 38% too small, and those of square-planar gold(III) up to 1.9 mm/s off, most of all where the measured one is near zero.", "At Ga1 and Ga2, a coarser mesh of k-points may change the gradient by up to a quarter, or by 0.04 × 10²¹ V/m² where it is small."]}, "run_times": {"this_property": ["r²SCAN single point with electric field gradients (22 atoms, 8×8×8 k-mesh): 91 s on 4 vCPUs (Intel Xeon).", "r²SCAN single point with electric field gradients on a coarser k-mesh as a check (22 atoms, 6×6×6 k-mesh): 1.8 min on 4 vCPUs (Intel Xeon).", "r²SCAN single point (22 atoms, 6×6×6 k-mesh): 42 s on 16 vCPUs (AMD EPYC).", "Together these used 25 vCPU-minutes."]}}